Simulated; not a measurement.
{"formula": "Sr2GeO4", "space_group": "Pna2_1", "property": "elastic stiffness", "method": {"name": "r²SCAN, from the stresses under strains of about 1% with the atoms relaxed, at 0 K", "program": "dft", "known_error": "In our tests of r²SCAN on semiconductors and insulators without moments, the bulk modulus was typically 6% from the measured one (167 crystals), and the shear modulus 4%, mostly too high (57)."}, "notes": ["The constants are the independent ones, in Voigt's notation, with x along a and y in the plane of a and b.", "The first three moduli are a polycrystal's, as Hill's means of Reuss's and Voigt's bounds, and they give the sound speeds and the Debye temperature. The hydrostatic bulk modulus is a single crystal's, in the limit of zero pressure. The minimum conductivity is Cahill's estimate of what vibrations alone would carry in the same solid fully disordered, at high temperature, and isn't the crystal's.", "An elastically stable crystal can still have unstable vibrations.", "The remaining notes are on the crystal's structure and ground state.", "The gap in r²SCAN is typically 20 to 30% too narrow, by our tests."], "values": {"bulk_modulus_GPa": 84.5, "shear_modulus_GPa": 44.7, "young_modulus_GPa": 114, "poisson_ratio": 0.28, "elastically_stable": true, "elastic_constants_GPa": {"C11": 164, "C12": 43.2, "C13": 47.9, "C22": 140, "C23": 61.1, "C33": 153, "C44": 43.9, "C55": 35.1, "C66": 45.7}, "density_g_per_cm3": 4.96, "hydrostatic_bulk_modulus_GPa": 84.4, "bulk_modulus_bounds_GPa": [84.4, 84.6], "shear_modulus_bounds_GPa": [44.0, 45.3], "universal_anisotropy_index": 0.14, "bulk_over_shear_modulus": 1.89, "young_moduli_along_x_y_z_GPa": [144, 112, 120], "linear_compressibilities_along_x_y_z_per_TPa": [3.89, 4.37, 3.58], "longitudinal_sound_speed_km_per_s": 5.39, "transverse_sound_speed_km_per_s": 3.0, "mean_sound_speed_km_per_s": 3.34, "debye_temperature_K": 404, "minimum_lattice_thermal_conductivity_W_per_m_K": 1.0}, "structure": {"cell": {"a": 14.306, "b": 5.877, "c": 9.936}, "sites": [["Sr", "4a", 0.0442, 0.2237, 0], ["Sr", "4a", 0.1209, 0.203, 0.3672], ["Sr", "4a", 0.1286, 0.728, 0.7721], ["Sr", "4a", 0.2035, 0.7088, 0.142], ["Ge", "4a", 0.0207, 0.2723, 0.6536], ["Ge", "4a", 0.2355, 0.7188, 0.486], ["O", "4a", 0.005, 0.0458, 0.7651], ["O", "4a", 0.0301, 0.4782, 0.2221], ["O", "4a", 0.0433, 0.7865, 0.0051], ["O", "4a", 0.1232, 0.82, 0.5186], ["O", "4a", 0.1364, 0.3313, 0.6134], ["O", "4a", 0.2025, 0.1444, 0.135], ["O", "4a", 0.2038, 0.4652, 0.9305], ["O", "4a", 0.2478, 0.5074, 0.3624]], "relaxed_in": "r²SCAN", "starting_structure": "a calculated one from the Materials Project"}, "ground_state": {"method": "r²SCAN", "program": "dft", "energy_above_hull_meV_per_atom": 0, "magnetic_order": "none"}, "run_times": {"this_property": ["r²SCAN relaxation in a fixed cell for the elastic constants, 7 runs (56 atoms, 30 k-points): from 63 s (3 steps) to 2.8 min (5 steps) on 16 vCPUs (AMD EPYC), summing to 12 min."]}}